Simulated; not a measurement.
{"material": "A free film of polar orthorhombic (Pca2₁) Hf0.5Zr0.5O2 with (110) faces, 8 layers of cations thick, at its crystal's own lattice, with 1 × (HF taken up) on each face of the cell", "series": ["A free film of polar orthorhombic (Pca2₁) Hf0.5Zr0.5O2 with (110) faces, 8 layers of cations thick, at its crystal's own lattice, with both faces ended alike. What changes is the ending.", "A free film of a compound in the phase polar orthorhombic (Pca2₁) with (110) faces, 8 layers of cations thick, at its crystal's own lattice, with 1 × (HF taken up) on each face of the cell. What changes is the compound.", "A free film of Hf0.5Zr0.5O2 with faces that come from the fluorite cube's {110}, 8 layers of cations thick, at its crystal's own lattice, with 1 × (HF taken up) on each face of the cell. What changes is the phase and its face.", "A free film of polar orthorhombic (Pca2₁) Hf0.5Zr0.5O2 with (110) faces, 8 layers of cations thick, at its crystal's own lattice, with n × (HF taken up) on each face of the cell. What changes is the number n."], "method": "Plane-wave PAW DFT in VASP 6.6.1, with static nuclei and a 600 eV cutoff, on a neutral periodic film of Zr8Hf8O32F2H2 with 14 Å of vacuum and a dipole correction. It was cut from the crystal's r²SCAN+rVV10 structure (indexed on a cell of 5.249, 5.038 and 5.061 Å at 90.0°, 90.0° and 90.0°), with a face of 5.061 × 7.274 Å at 90.0°. Hf and Zr fill alternate planes, which cross the film. Energies are on a 2×1 k-mesh that is shifted off Γ. Levels are on a 2×2 one with Γ, which can miss a band's edge, and so are HSE06's energies, as differences from r²SCAN+rVV10's. One-shot HSE06 is HSE06's energy and levels on r²SCAN+rVV10's orbitals, without self-consistency. There is no vibrational energy, substrate or electrode. The learned potential PET-MAD, with an electrostatic term of ours, relaxed 423 arrangements of a face on 1 cut of the crystal, with the inside held, and then 40 whole films. With its steps, r²SCAN+rVV10 relaxed 2 structures, and this is the lowest that keeps the phase. The others ended +0.20 eV from it. No larger cell was searched, and no other phase unless the film fell into it. Every atom was free, with no symmetry. The other functionals' values are single points on that structure and on its crystal's. By our own marks, a film keeps its phase if at most a twentieth of its middle layers' bonds break, as few are new, and as vectors they lie within 0.35 Å of the crystal's on average. A bond that moves by over 1.2 Å counts as broken.", "known_errors": ["We have no measured energy for this sort of ending.", "The crystals' ionisation energies in HSE06, one-shot or self-consistent, against 9 from photoemission on oxides and GaN: 7% off on average (our mark is 10%), and 3 are too large in size; the changes between them are 71% off (mark 50%), and 24 of 27 go the right way. This missed our marks.", "A search with twice the effort, from another seed, found a lower form, by over 0.02 J/m², in 3 of 34 films with an ending or moved ions that keep their phase. The largest gain was 0.09 J/m², or 8% of their mean surface energy.", "The records give the forms so found, but a film with no such start may have missed as much.", "With hydrogen on the faces, the levels depend on which of several nearly tied arrangements is lowest. In 33 of our first 94 watered films with several forms, those within 0.1 eV of each other differed by over 0.5 eV in the vacuum's step, and by up to 1.9 eV, or 30% of an ionisation energy.", "In PBEsol, Quantum ESPRESSO's energies for each area differ from VASP's by 1.1% on average, in 82 of our bare films.", "On average over the 306 of our bare Hf0.5Zr0.5O2 films that had both, one-shot HSE06 differs from self-consistent HSE06 by 0.2% in the energy for each area, +0.05 eV (+0.6%) in the ionisation energy and +0.13 eV (+2.4%) in the gap."], "thickness_at_the_crystal's_density_nm": 1.45, "r²SCAN+rVV10_phase": "Of the 78 bonds that its middle has as cut, it has broken 0, and it has made 0 new. As vectors they lie 0.07 Å from the crystal's. The coordination there is 6.8. So it keeps its phase.", "energies": {"about": "The film's energy over that of its crystal and the gases, for the area of its two faces, so it's their mean. The cell takes up 2 HF, as free molecules at 0 K.", "surface_energy_J_per_m2": {"r²SCAN+rVV10": 0.715, "r²SCAN": 0.51, "PBEsol": 0.472, "LDA": 0.555, "one-shot HSE06": 0.428, "HSE06": 0.424, "spread_as_percent_of_the_main_value": 41}, "the_compound's_usual_phase": "monoclinic (P2₁/c)", "the_film's_energy_over_that_phase's_crystal_and_the_gases_meV_per_cation": {"r²SCAN+rVV10": 244.6, "r²SCAN": 201.9, "PBEsol": 191.5, "LDA": 203.2, "one-shot HSE06": 189.6, "HSE06": 188.8}, "its_own_crystal's_part_of_that_meV_per_cation": {"r²SCAN+rVV10": 39.3, "r²SCAN": 55.3, "PBEsol": 55.8, "LDA": 43.9, "one-shot HSE06": 66.7, "HSE06": 67.1}, "coverage": "2.72 × (HF taken up) per nm²", "energy_of_the_change_from_the_bare_film_eV": {"for": "each (HF taken up)", "r²SCAN+rVV10": -2.868, "r²SCAN": -2.785, "PBEsol": -2.57, "LDA": -2.824, "one-shot HSE06": -2.676, "HSE06": -2.678, "methods_agree_on_the_sign": "yes"}}, "r²SCAN+rVV10_stress": {"about": "The film's stress beyond its crystal's, as the mean of its two faces. It's positive where a face would shrink, and x is along the cell's first axis.", "surface_stress_N_per_m": {"xx": -1.77, "yy": 0.71, "xy": -0.01}}, "r²SCAN+rVV10_polarisation": {"cations'_mean_shift_against_the_anions_along_x_y_and_the_normal_A": {"in_the_crystal": [-0.289, 0.0, 0.0], "in_the_film's_middle": [-0.273, 0.0, 0.0]}, "about_that_shift": "The film's is the crystal's, plus the mean change in each middle cation's offset from the centre of the 8 anions that are its nearest in the unstrained crystal.", "that_shift_in_the_middle_along_the_crystal's_as_percent_of_it": 94}, "levels_eV": {"the_top's_vacuum_over_the_bottom's": {"r²SCAN+rVV10": 0.0, "r²SCAN": 0.0, "PBEsol": 0.0, "LDA": 0.01, "HSE06": 0.0}, "about_the_edges": "Against the vacuum beside each face. The film's own edges are its last filled and first empty levels, wherever in the film they lie. The crystal's edges are those of the bulk, placed by the mean potential at the middle layers' cations, so they leave out surface states and confinement.", "the_film's_own_edges": {"r²SCAN+rVV10": {"top": {"ionisation_energy": 7.46, "electron_affinity": 2.97}, "bottom": {"ionisation_energy": 7.46, "electron_affinity": 2.97}, "gap": 4.49}, "one-shot HSE06": {"top": {"ionisation_energy": 8.22, "electron_affinity": 2.48}, "bottom": {"ionisation_energy": 8.22, "electron_affinity": 2.49}, "gap": 5.74}, "HSE06": {"top": {"ionisation_energy": 8.23, "electron_affinity": 2.59}, "bottom": {"ionisation_energy": 8.23, "electron_affinity": 2.59}, "gap": 5.64}}, "the_crystal's_edges": {"r²SCAN+rVV10": {"top": {"ionisation_energy": 7.6, "electron_affinity": 3.01}, "bottom": {"ionisation_energy": 7.6, "electron_affinity": 3.02}, "gap": 4.58}, "one-shot HSE06": {"top": {"ionisation_energy": 8.35, "electron_affinity": 2.52}, "bottom": {"ionisation_energy": 8.35, "electron_affinity": 2.52}, "gap": 5.83}, "HSE06": {"top": {"ionisation_energy": 8.37, "electron_affinity": 2.64}, "bottom": {"ionisation_energy": 8.37, "electron_affinity": 2.64}, "gap": 5.73}}, "change_in_the_crystal's_ionisation_energy_from_the_bare_film_as_the_faces'_mean": {"r²SCAN+rVV10": 1.44, "one-shot HSE06": 1.44, "HSE06": 1.54, "methods_agree_on_the_sign": "yes"}}, "r²SCAN+rVV10_structure": {"about": "Coordinations are Hoppe's effective ones, with their weighted bond lengths. An anion's charge is Bader's, with its hydrogens'. A face's anions are those down to 1.2 Å under its outer layer of cations.", "space_group_within_0.05_A": "P2_1", "its_cut_leaves_two_like_faces": true, "the_crystal": {"coordination": 6.8, "bond_A": 2.139, "bader_charge_e": 2.67, "anions": ["4 O on 3 cations at 2.11 Å, -1.33 e", "4 O on 4 cations at 2.18 Å, -1.34 e"]}, "layers_of_cations_from_the_top": {"coordination": [5.9, 6.5, 6.8, 6.8, 6.8, 6.8, 6.5, 5.9], "bond_A": [2.084, 2.132, 2.134, 2.137, 2.137, 2.134, 2.132, 2.084], "bader_charge_e": [2.66, 2.67, 2.67, 2.67, 2.67, 2.67, 2.67, 2.66]}, "spacings_between_them_A": [1.458, 2.127, 1.547, 2.079, 1.547, 2.127, 1.456], "their_changes_from_the_crystal's_percent": [-7.5, 3.3, -1.8, 1.0, -1.8, 3.3, -7.6], "each_face's_anions_and_any_foreign_ones_inside": {"top": ["1 F on 1 cation at 1.96 Å, -0.74 e", "4 O on 3 cations at 2.10 Å, -1.30 e", "1 OH on 2 cations at 2.20 Å, -0.69 e"], "bottom": ["1 F on 1 cation at 1.96 Å, -0.74 e", "4 O on 3 cations at 2.10 Å, -1.30 e", "1 OH on 2 cations at 2.20 Å, -0.69 e"]}, "cell_A": [[5.061, 0.0, 0.0], [0.0, 7.274, 0.0], [0.0, 0.0, 30.1]], "fractional_positions": {"F": "0.8445 0.8386 0.7681; 0.3434 0.4073 0.2319", "H": "0.0833 0.0502 0.7441; 0.5831 0.1955 0.2560", "O": "0.0839 0.1401 0.7204; 0.5022 0.5108 0.7169; 0.9842 0.5067 0.7084; 0.5844 0.0160 0.6963; 0.0934 0.8050 0.6752; 0.4934 0.3041 0.6455; 0.9935 0.2717 0.6454; 0.5807 0.6990 0.6447; 0.0929 0.6029 0.5976; 0.4959 0.0059 0.5973; 0.9961 0.9822 0.5925; 0.6059 0.4893 0.5675; 0.1085 0.2787 0.5530; 0.4938 0.7830 0.5279; 0.6033 0.1592 0.5239; 0.9940 0.7629 0.5236; 0.4940 0.4829 0.4765; 0.1032 0.0867 0.4761; 0.9937 0.4628 0.4721; 0.6085 0.9673 0.4470; 0.1055 0.7566 0.4324; 0.4958 0.2637 0.4074; 0.9954 0.2400 0.4027; 0.5927 0.6430 0.4024; 0.0803 0.5467 0.3553; 0.4932 0.9740 0.3546; 0.9930 0.9418 0.3546; 0.5933 0.4409 0.3247; 0.0836 0.2298 0.3036; 0.4837 0.7390 0.2916; 0.0016 0.7351 0.2832; 0.5834 0.1058 0.2797", "Zr": "0.7456 0.7407 0.7099; 0.2532 0.0415 0.6545; 0.7455 0.2390 0.5874; 0.2421 0.5285 0.5325; 0.7420 0.7173 0.4675; 0.2452 0.0069 0.4127; 0.7528 0.2042 0.3456; 0.2450 0.5050 0.2902", "Hf": "0.7407 0.2860 0.7002; 0.2477 0.5335 0.6587; 0.7441 0.7563 0.5845; 0.2441 0.0103 0.5366; 0.7439 0.2356 0.4634; 0.2438 0.4896 0.4155; 0.7471 0.7124 0.3413; 0.2403 0.9598 0.2999"}}, "run_times": ["a crystal's r²SCAN+rVV10 relaxation in VASP, with steps from PET-MAD, 2 runs (12 atoms): 219 to 255 s each on 16 vCPUs (AMD EPYC).", "a search of the faces with the learned potential PET-MAD, 5 runs (48 to 52 atoms): 135 to 302 s each on 16 vCPUs (AMD EPYC, Intel Xeon).", "a film's r²SCAN+rVV10 relaxation in VASP, with steps from PET-MAD, 3 runs (48 to 52 atoms): 415 to 738 s each on 16 vCPUs (AMD EPYC).", "relaxations with the learned potential PET-MAD, 4 runs (48 to 52 atoms): 30 to 72 s each on 8 vCPUs (AMD EPYC, Intel Xeon).", "a film's single points in VASP, in r²SCAN+rVV10, r²SCAN, PBEsol and the LDA, with Bader's charges by critic2, 2 runs (48 to 52 atoms): 600 to 628 s each on 16 vCPUs (AMD EPYC).", "a film's one-shot HSE06 single point in VASP, after one in r²SCAN+rVV10, 2 runs (48 to 52 atoms): 728 to 974 s each on 16 vCPUs (AMD EPYC).", "a film's HSE06 single point in VASP, after one in r²SCAN+rVV10, 2 runs (48 to 52 atoms): 4,729 to 5,525 s each on 32 vCPUs (AMD EPYC, Intel Xeon).", "a crystal's single points in VASP, in r²SCAN+rVV10, r²SCAN, PBEsol and the LDA, with Bader's charges by critic2 (12 atoms): 133 s on 8 vCPUs (AMD EPYC).", "a crystal's one-shot HSE06 single point in VASP, after one in r²SCAN+rVV10, 3 runs (12 atoms): 177 to 210 s each on 8 vCPUs (AMD EPYC).", "a crystal's HSE06 single point in VASP, after one in r²SCAN+rVV10, 3 runs (12 atoms): 884 to 1,308 s each on 32 vCPUs (AMD EPYC).", "a crystal's single points in VASP, in r²SCAN+rVV10, r²SCAN, PBEsol and the LDA, with Bader's charges by critic2, 2 runs (12 atoms): 215 to 322 s each on 16 vCPUs (AMD EPYC).", "a molecule's r²SCAN+rVV10 relaxation in VASP, and its single points in the other functionals (2 atoms): 496 s on 16 vCPUs (AMD EPYC)."]}